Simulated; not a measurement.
{"formula": "Ga2SnGeS6", "space_group": "Fdd2", "property": "relaxed structure and ground state", "method": {"name": "RPBE", "program": "dft", "in_general": "The crystal is relaxed with density functional theory in a plane-wave PAW code, using RPBE, a GGA functional, with spin. DFT starts from a learned potential's guess (PET-MAD or PET-OMat) where that lies near the starting structure, and from the starting structure too where the guess goes far. A few collinear magnetic orders are tried wherever a moment survives, and the relaxation keeps the starting symmetry unless such an order lowers it. All this is at 0 K, for perfectly ordered crystals, without zero-point energy, spin–orbit coupling, a Hubbard U or long-range dispersion forces."}, "values": {"volume_Å3_per_atom": 27.3, "density_g_per_cm3": 3.18, "formation_energy_eV_per_atom": -0.47, "band_gap_eV": 0.95, "least_direct_gap_eV": 0.95, "magnetic_order": "none"}, "structure": {"cell": {"a": 7.434, "b": 46.97, "c": 12.508}, "sites": [["Ga", "16b", 0.0055, 0.184, 0], ["Ga", "16b", 0.0318, 0.1327, 0.2208], ["Sn", "16b", 0.0448, 0.3258, 0.069], ["Ge", "8a", 0, 0, 0.3062], ["Ge", "8a", 0, 0, 0.797], ["S", "16b", 0.0019, 0.0396, 0.2063], ["S", "16b", 0.0049, 0.3703, 0.908], ["S", "16b", -0.0053, 0.1457, 0.8934], ["S", "16b", 0.0075, 0.2543, 0.1619], ["S", "16b", 0.0061, 0.0385, 0.6865], ["S", "16b", 0.1049, 0.1788, 0.172]], "relaxed_in": "RPBE", "starting_structure": "a calculated one from the Materials Project", "before_relaxation": {"space_group": "Fdd2", "cell": {"a": 7.259, "b": 45.747, "c": 12.06}, "sites": [["Ga", "16b", 0.0099, 0.183, 0], ["Ga", "16b", 0.0344, 0.1339, 0.2278], ["Sn", "16b", 0.0325, 0.3236, 0.0823], ["Ge", "8a", 0, 0, 0.3041], ["Ge", "8a", 0, 0, 0.7956], ["S", "16b", 0.0023, 0.0402, 0.2004], ["S", "16b", 0.0024, 0.3684, 0.9187], ["S", "16b", 0.0046, 0.1435, 0.8942], ["S", "16b", 0.0065, 0.2548, 0.1655], ["S", "16b", 0.0135, 0.0392, 0.6837], ["S", "16b", 0.0911, 0.1813, 0.1804]]}}, "notes_on_the_results": {"notes": ["Relaxed Ga₂SnGeS₆: space group Fdd2, 40 atoms in the primitive cell, 27.30 Å³ per atom, 3.18 g/cm³", "Neighbours: Ga1 and Ga2 have 4 S at 2.24 to 2.40 Å [GaS₄, with angles of 97 to 123°]. Sn has 4 S at 2.83 to 3.12 Å [SnS₄, all to one side, with angles of 75 to 142°; 2 more S at 3.50 to 3.57 Å]. Ge1 and Ge2 have 4 S at 2.24 to 2.34 Å [GeS₄ tetrahedron, angles 103 to 117°]. S1 and S5 have 1 Ge at 2.24 to 2.28 Å, 1 Ga at 2.32 to 2.40 Å (Ge–S–Ga 102 to 109°) and 1 Sn at 2.83 to 3.12 Å. S2 and S6 have 2 Ga at 2.29 to 2.36 Å (104 to 106° apart) and 1 Sn at 2.91 to 2.92 Å. S3 has 2 Ga at 2.24 and 2.28 Å (104° apart). S4 has 2 Ge at 2.31 and 2.34 Å (106° apart). The shortest Ga–Sn distance is 3.48 Å, Ga–Ga 3.56 Å, Ga–Ge 3.64 Å, Ge–Ge 3.72 Å and Sn–Ge 3.88 Å.", "DFT ends in this structure both from the starting structure and from a learned potential's guess.", "Formation energy: −0.470 eV per atom, from α-Ga (space group Cmce), grey Sn (space group Fd-3m), Ge (space group Fd-3m) and orthorhombic S₈ (space group Fddd).", "Magnetism: no moments survive from a start with parallel spins.", "Band gap (RPBE): 0.95 eV, direct, at Γ."]}, "run_times": {"this_calculation": ["The learned potential PET-MAD, first guess at the structure, which DFT may not use (40 atoms): 12 s on 4 vCPUs (Intel Xeon).", "RPBE single point, 2 runs (40 atoms, 15 k-points, spin-polarised): 2.5 min each on 4 vCPUs (Intel Xeon).", "RPBE single point (40 atoms, 36 k-points): 23 s on 16 vCPUs (Intel Xeon).", "RPBE relaxation, 3 runs (40 atoms): from 14 s (21 k-points, 2 steps) to 41 s (15 k-points, 6 steps) on 16 vCPUs, summing to 84 s.", "RPBE single point with band energies, 2 runs (40 atoms, 21 k-points): 27 s (bands at 4 k-points) and 28 s (bands at 32 k-points) on 16 vCPUs.", "Together these used 64 vCPU-minutes."]}}